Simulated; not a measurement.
{"formula": "Sr4LaO(BO3)3", "space_group": "Cm", "property": "band gap under pressure", "method": {"name": "r²SCAN, from cells of slightly less and more volume with the shape and atoms relaxed, at 0 K", "program": "dft", "known_error": "In our tests of r²SCAN on nine mostly stiff crystals without moments, the gap's dE/d ln V was on average 1.0 eV from the measured one and its dE/dP 7 meV per GPa, though a soft crystal's error per GPa can be many times that."}, "notes": ["The remaining notes are on the crystal's structure and ground state.", "The gap in r²SCAN is typically 20 to 30% too narrow, by our tests."], "structure": {"cell": {"a": 8.447, "b": 16.645, "c": 3.819, "beta": 101.97}, "sites": [["Sr", "4b", 0, 0.1126, 0], ["Sr", "4b", 0.117, 0.3171, 0.3282], ["La", "2a", 0.3605, 0, 0.6739], ["B", "2a", 0.7344, 0, 0.3733], ["B", "4b", 0.3092, 0.1928, 0.7549], ["O", "2a", 0.1956, 0, 0.0952], ["O", "2a", 0.5665, 0, 0.2866], ["O", "4b", 0.1587, 0.1699, 0.5666], ["O", "4b", 0.3182, 0.4281, 0.417], ["O", "4b", 0.3275, 0.264, 0.9432], ["O", "4b", 0.4427, 0.1442, 0.7507]], "relaxed_in": "r²SCAN", "starting_structure": "a calculated one from the Open Quantum Materials Database"}, "values": {"gap_slope_with_pressure_meV_per_GPa": 53.2, "gap_slope_with_log_volume_eV": -4.87, "least_direct_gap_slope_with_log_volume_eV": -4.87, "hydrostatic_bulk_modulus_GPa": 91.6}, "ground_state": {"method": "r²SCAN", "program": "dft", "energy_above_hull_meV_per_atom": 9, "band_gap_eV": 4.62, "magnetic_order": "none"}, "notes_on_the_results": {"notes": ["With 2% less and more volume (steps of 0.02 in ln V), and the shape and atoms relaxed, the pressure changes by +1.92 and −1.75 GPa, which is a bulk modulus of 91.6 GPa. Each 1% of volume changes a by 0.30%, b by 0.36% and c by 0.35%, and the angles too.", "The r²SCAN gap changes by +97 meV when squeezed and by −98 meV when stretched, so dE/d ln V is −4.87 eV and dE/dP is 53.2 meV per GPa.", "The gap stays direct, so the least direct gap has nearly the same slope."]}, "run_times": {"this_property": ["r²SCAN relaxation in a fixed cell, 7 runs (18 atoms, 160 k-points): from 24 s (3 steps) to 48 s (5 steps) on 16 vCPUs (AMD EPYC), summing to 4.2 min.", "r²SCAN single point with band energies, 3 runs (18 atoms, 45 k-points, bands at 64 k-points): 13 to 14 s each on 16 vCPUs (AMD EPYC), summing to 41 s.", "Together these used 78 vCPU-minutes."]}}